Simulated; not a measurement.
{"formula": "Al2O3", "space_group": "R-3c", "property": "point defect", "of": {"defect": "Rh on Al's site"}, "method": {"name": "DD-RSH-CAM supercell at one k-point, with the atoms relaxed from where r²SCAN left them after a search in PBEsol, and corrected for its size, with r²SCAN's changes of energy in a larger supercell of 190 atoms", "program": "VASP 6.6.1, with our DFT code for the band gap and the permittivities, and pydefect 0.10.1 for the correction", "known_error": "Only four levels of V to Ni in semiconductors were checked, which were 0.5 eV from measured ones on average and up to 1.2; those tests had no larger supercell, no relaxation in the hybrid and no 4d or 5d guest. This method failed a later check on impurities of many sorts, though it would have passed without the cases in Ge. It missed 6 of 24 measured levels, and we allowed at most a fifth. With each missed one put at a band edge, it was off by 19% of the gap on average, and a guess of mid-gap by 28%. That leaves out 82 more, which it hadn't settled or hadn't been run for. Of the 17 in hosts other than Ge it missed 3, and was off by 14%, against that guess's 25%."}, "notes": ["Charges from +4 to −4 were calculated, in a supercell of 80 atoms whose images lie 9.5 Å apart. There, at one mean-value k-point, away from Γ, VASP relaxed 50 defect structures with PBEsol, and then, with r²SCAN, the best at each charge that the defect held. A relaxation stops, often at its first step in the second functional, once it is predicted to gain under 4 meV more in the first or 8 meV in the second, and that gain is counted. One that runs out of steps may have up to 50 meV left. The size correction (after Kumagai and Oba) uses a static permittivity of 9.3 to 11.3 by axis.", "The remaining notes are on the crystal's structure and ground state.", "The gap in r²SCAN is typically 20 to 30% too narrow, by our tests."], "caution": "Some of these results are doubtful; see the notes after them.", "values": {"host_band_gap_eV": 10.05, "stable_charges": [4, 3, 2, 1, 0, -1, -2, -4], "further_charges_may_be_stable": true, "transition_levels": [{"charges": "+4/+3", "above_valence_band_eV": 0.56, "below_conduction_band_eV": 9.49}, {"charges": "+3/+2", "above_valence_band_eV": 0.98, "below_conduction_band_eV": 9.08}, {"charges": "+2/+1", "above_valence_band_eV": 1.05, "below_conduction_band_eV": 9.0}, {"charges": "+1/0", "above_valence_band_eV": 2.54, "below_conduction_band_eV": 7.52}, {"charges": "0/-1", "above_valence_band_eV": 6.41, "below_conduction_band_eV": 3.64}, {"charges": "-1/-2", "above_valence_band_eV": 7.28, "below_conduction_band_eV": 2.77}, {"charges": "-2/-4", "above_valence_band_eV": 9.43, "below_conduction_band_eV": 0.62}], "capture_of_a_carrier": {"charge_before": -1, "captures": "hole", "zero_phonon_line_eV": 6.41, "relaxation_energy_eV": 1.65, "mean_phonon_energy_meV": 81, "huang_rhys_factor": 20.4, "classical_barrier_to_nonradiative_capture_eV": 3.43, "emission_peak_if_radiative_eV": 4.76, "emission_width_at_300_K_eV": 0.9}}, "structure": {"cell": {"a": 4.759, "c": 12.995}, "sites": [["Al", "12c", 0, 0, 0.1481], ["O", "18e", 0.3064, 0, 0.25]], "relaxed_in": "r²SCAN", "starting_structure": "a measured one from the Crystallography Open Database"}, "ground_state": {"method": "r²SCAN", "program": "our DFT code", "energy_above_hull_meV_per_atom": 0, "magnetic_order": "none"}, "notes_on_the_results": {"notes": ["VASP then relaxed the perfect cell and ten of the defect's structures in DD-RSH-CAM, on the same lattice. The perfect cell's atoms hardly moved. The valence-band top is the perfect cell's highest level, moved by r²SCAN's step from its k-point to the true top. The gap of 10.05 eV is DD-RSH-CAM's by our DFT code on r²SCAN's structure, less the 0.01 eV by which relaxing narrowed it at the cell's k-point. DD-RSH-CAM's share of exact exchange falls from 100% at short range to 33% at long range, which is the inverse of the crystal's electronic permittivity, and is half way between at 0.3 Å.", "With r²SCAN, VASP also relaxed the states that are stable or nearly so in a larger supercell, of 190 atoms whose images lie 12.7 Å apart, and corrected them likewise. That changed their energies by −0.06 eV at +3, +0.01 eV at +2, 0.00 eV at +1, −0.02 eV at 0, −0.08 eV at −1, −0.26 eV at −2, −0.40 eV at −3 and −0.22 eV at −4. DD-RSH-CAM wasn't run in that cell, and its energies at those charges are given the same changes. A still larger cell might move a level by up to as much again, either way.", "As the Fermi level rises through the gap, the defect's charge goes from +4 to +3, then +2, then +1, then 0, then −1, then −2, then −4. (+4/+3) lies 0.56 eV above the valence-band top and 9.49 eV below the conduction-band bottom. (+3/+2) lies 0.98 eV above the valence-band top and 9.08 eV below the conduction-band bottom. (+2/+1) lies 1.05 eV above the valence-band top and 9.00 eV below the conduction-band bottom. (+1/0) lies 2.54 eV above the valence-band top and 7.52 eV below the conduction-band bottom. (0/−1) lies 6.41 eV above the valence-band top and 3.64 eV below the conduction-band bottom. (−1/−2) lies 7.28 eV above the valence-band top and 2.77 eV below the conduction-band bottom. (−2/−4) lies 9.43 eV above the valence-band top and 0.62 eV below the conduction-band bottom. It takes more than one electron at once (negative U), and there the charge −3 lies 0.50 eV higher.", "Counting from the valence-band top, the study from r²SCAN's energies, in HSE06's gap of 8.1 eV, has (+3/+2) at 0.23 eV; (+2/+1) at 0.85 eV; (+1/0) at 1.94 eV; (0/−1) at 5.58 eV; (−1/−2) at 6.34 eV; (−2/−4) at 7.80 eV. That puts (+3/+2) 7.86 eV, (+2/+1) 7.25 eV, (+1/0) 6.15 eV, (0/−1) 2.51 eV, (−1/−2) 1.75 eV and (−2/−4) 0.29 eV below HSE06's conduction-band bottom.", "At a charge of 0, it has 6 O at 2.00 Å, where Al had 6 O at 1.86 to 1.97 Å. At a charge of −1, with one unpaired electron and 82% of the atoms' spin on one Rh, it has 6 O at 2.03 to 2.21 Å, where Al had 6 O at 1.86 to 1.97 Å. At a charge of +1, with one unpaired electron and 88% of the atoms' spin on one Rh, it has 6 O at 1.93 to 1.97 Å, where Al had 6 O at 1.86 to 1.97 Å. At a charge of −2, with two unpaired electrons and 85% of the atoms' spin on one Rh, it has 6 O at 2.13 to 2.26 Å, where Al had 6 O at 1.86 to 1.97 Å. At a charge of +2, with two unpaired electrons and 71% of the atoms' spin on one Rh, it has 6 O at 1.87 to 1.95 Å, where Al had 6 O at 1.86 to 1.97 Å.", "The defect's own relaxation in DD-RSH-CAM gained 1.63 eV at +4, 0.53 eV at +3, 0.14 eV at +2, 0.13 eV at +1, 0.05 eV at 0, 0.03 eV at −1, 0.02 eV at −2, 0.09 eV at −3 and 0.12 eV at −4.", "At a charge of −1 the defect can capture a hole from the valence-band top, which frees 6.41 eV. The atoms then move, by 1.5 amu^½ Å in mass-weighted distance, and give 1.65 eV to phonons, so the emission peaks at 4.76 eV. Of that relaxation, 0.51 eV is the correction for the cell's size, mostly for the ions' polarisation beyond it. The motion and its forces are only those within the cell. By the forces that set off that motion, the phonons' mean energy is 81 meV, and so the Huang–Rhys factor is 20. That makes the band 0.86 eV wide at half its height in the cold, and 0.90 eV at 300 K. The two states' parabolas cross 3.4 eV up, which is the classical barrier to capture without light. Any error in DD-RSH-CAM's gap passes into these energies. Stiff modes rule the phonons' mean energy, so the Huang–Rhys factor is a lower bound. This isn't the light of a transition within Rh's own d or f shells, which wasn't calculated. This hybrid's light wasn't checked against measurement.", "At a charge of +2 at least one starting structure didn't settle, or rearranged the whole cell, and is left out. Where Rh has a partly filled d or f shell, its levels are less sure, since its starting structures and spins come from semilocal functionals, and a hybrid too can misplace such a shell.", "No charge more positive than +4 was calculated, though it may reach one, so a level may be missing. Each charge's spin was chosen at a k-point that splits degenerate levels, and in PBEsol unless another came close there, so a higher one may be the true one. An electron that might trap itself beside it wasn't sought. Only the nearest neighbours are listed, so longer bonds may be left out.", "The charge +2 is stable by only 0.04 eV, which is within this method's error, so it may not be stable at all. In the study in r²SCAN, the last hole at a charge of +4, +3 and +2 is bound hardly more deeply, if at all, than one that traps itself in the perfect crystal, which gains 0.81 eV with its self-interaction avoided. So it may belong or pass to the host, and those charges may not be stable. In our tests on nine oxides of Zn, Cd or main-group metals, DD-RSH-CAM's gap was always wider than the measured one, by 0.7 eV on average. So this gap may be too wide, and levels may lie nearer one edge or both than is given.", "The functionals r²SCAN, HSE06 and DD-RSH-CAM agree that this defect can turn positive (a donor level) or negative (an acceptor level), but not on its charges: in r²SCAN it is stable at a charge of +3, +2, +1, 0, −1, −2 and −4; in HSE06 at +2, +1, 0, −1, −2 and −4; in DD-RSH-CAM at +4, +3, +2, +1, 0, −1, −2 and −4. A level counts here however deep it is, and needn't dope the crystal. Further charges may be stable in r²SCAN and DD-RSH-CAM. Of the levels that can be compared, (+2/+1) differs most: r²SCAN, HSE06 and DD-RSH-CAM put it 11%, 4% and 10% of the way up their gaps, and differ by 7% of the gap. These results aren't independent: each hybrid starts from r²SCAN's structures and spins and tries no other charge, and r²SCAN takes HSE06's band edges.", "Across a series of dopants on Al's site in this crystal, r²SCAN, HSE06 and DD-RSH-CAM agree on the trend of the levels that all three give as values. Among 5 dopants, 13 pairs of those levels have the same charges and lie at least 5% of the gap apart in some functional, and all three put 13 of these pairs in the same order. That leaves out any level that one of them doesn't settle, on which they may agree less. On whether a dopant can turn positive, negative, both or neither anywhere in the gap, they agree for 6 of the 6 whose stable charges all three give."]}, "run_times": {"this_property": ["Our DFT code, r²SCAN DFPT permittivity and Born charges with their ground state (10 atoms, 100 k-points, further k-points of its own for the field's response): 6 s on 4 vCPUs (AMD EPYC 9R45).", "Our DFT code, RPA@r²SCAN dielectric matrix at one q-point with its ground state (10 atoms, 9 k-points, 763 empty bands, 150 eV screening cutoff): 12 s on 4 vCPUs (Intel Xeon).", "Our DFT code, DD-RSH-CAM single point (10 atoms, 4×4×4 k-mesh): 7 s on 16 vCPUs (AMD EPYC).", "Our DFT code, DD-RSH-CAM's screened stand-in single point with band energies (10 atoms, 4×4×4 k-mesh, bands at 1 k-point): 6 s on 16 vCPUs (AMD EPYC).", "Our DFT code, r²SCAN single point (10 atoms, 100 k-points): 6 s on 4 vCPUs (Intel Xeon).", "Our DFT code, HSE06 single point with band energies (10 atoms, 4×4×4 k-mesh, bands at 1 k-point): 9 s on 16 vCPUs (AMD EPYC).", "Our DFT code, r²SCAN single point with band energies (10 atoms, 6×6×6 k-mesh, bands at 4 k-points): 5 s on 4 vCPUs (Intel Xeon).", "Our DFT code, r²SCAN DFPT Γ-point phonons, permittivity and Born charges with their ground state (10 atoms, 100 k-points, further k-points of its own for the field's response): 9 s on 16 vCPUs (AMD EPYC).", "pydefect, finite-size charge corrections, 72 runs: 1 to 3 s each on 4 vCPUs, summing to 2.5 min.", "Its runs, timed or not, include those on the perfect crystal, and the semilocal search for the defect's structures."]}}